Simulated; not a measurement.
{"formula": "Na2AcPuSe4", "space_group": "P2/m", "property": "magnetic ground state among collinear orders", "method": {"name": "r²SCAN+rVV10", "program": "dft", "known_error": "On compounds of Ce, Yb and the actinides in our tests, it told rightly whether a magnet has a net moment or is an antiferromagnet in 29 of 41, and gave moments to 30 of 43 that have no magnetic order."}, "notes": ["The moments are spins alone, and a site's is that within a sphere whose radius is about 0.4 of its atom's shortest bond.", "A label such as Se2 counts that element's sites, in the structure's order.", "The values with spin–orbit coupling rest on a further run, with no atom moved and the spins started along c. All the others leave it out. A small change in an actinide's spin doesn't show that the coupling matters little.", "A partly filled 5f shell has several states in r²SCAN, and a calculation can end in one that is up to 0.1 eV per atom above the lowest, with another gap and another ranking of the magnetic orders.", "The moments on plutonium are the spins alone, without the orbital moment, which opposes the spin and is usually as large or larger. The real moments on plutonium, and their order, may be quite different, or they may vanish. With five 5f electrons plutonium's real moment is about 1 μB at most, and with six it is zero, so a larger spin here doesn't mean a larger real moment.", "r²SCAN puts the filled 5f levels of plutonium too high and the empty ones too low, so the real gap may be much wider than r²SCAN's."], "caution": "Some of these results are doubtful; see the notes after them.", "values": {"magnetic_order": "ferromagnetic", "kind_of_order_is_decided_in_this_method": false, "net_moment_μB_per_formula_unit": 5.0, "magnetisation_T": 0.26, "site_moments_μB": {"Pu": 4.85, "Se2": -0.05}, "with_spin_orbit": {"sizes_of_spin_moments_μB": {"Pu": 4.67}, "net_spin_moment_μB_per_formula_unit": 4.86}, "without_it_on_the_same_k_points": {"sizes_of_spin_moments_μB": {"Pu": 4.85}, "net_spin_moment_μB_per_formula_unit": 5.0}, "list_of_orders": [{"order": "spins opposed in none of the Pu–Pu pairs at 4.35 Å, all at 7.30 Å and all at 7.57 Å", "energy_meV_per_magnetic_atom": -0.2}, {"order": "spins opposed in none of the Pu–Pu pairs at 4.35 Å, all at 7.30 Å and none at 7.57 Å", "energy_meV_per_magnetic_atom": -0.1}, {"order": "spins opposed in none of the Pu–Pu pairs at 4.35 Å, half at 7.30 Å and none at 7.57 Å", "energy_meV_per_magnetic_atom": -0.1}, {"order": "spins opposed in none of the Pu–Pu pairs at 4.35 Å, none at 7.30 Å and all at 7.57 Å", "energy_meV_per_magnetic_atom": -0.1}, {"order": "parallel spins", "energy_meV_per_magnetic_atom": 0}, {"order": "spins opposed in all of the Pu–Pu pairs at 4.35 Å, none at 7.30 Å and none at 7.57 Å", "energy_meV_per_magnetic_atom": 8.7}]}, "structure": {"cell": {"a": 7.297, "b": 4.355, "c": 7.572, "beta": 110.19}, "sites": [["Na", "1a", 0, 0, 0], ["Na", "1f", 0, 0.5, 0.5], ["Ac", "1e", 0.5, 0.5, 0], ["Pu", "1g", 0.5, 0, 0.5], ["Se", "2m", 0.2533, 0, 0.739], ["Se", "2n", 0.2616, 0.5, 0.2661]], "relaxed_in": "r²SCAN+rVV10", "starting_structure": "a calculated one from the Alexandria database"}, "ground_state": {"method": "r²SCAN+rVV10", "program": "dft", "energy_above_hull_meV_per_atom": 11}, "notes_on_the_results": {"notes": ["By their coarse meshes of k-points, the list's energies can be several meV off.", "The magnetic order is undecided, since the lowest states are too close to rank with confidence. One of them has opposed spins and no net moment, and the values are for another.", "No state is clearly lower than this one, of those found from 12 collinear starts. The list's distances and energies, per Pu, are from rougher runs with fewer k-points, on the structure relaxed from parallel spins. With the full k-points, and relaxed only where that promised a gain, the best other state lies 0.1 meV per Pu lower. That is so slight that parallel spins are shown by convention. The gap depends on the order: in r²SCAN+rVV10 and on the same k-points, another state, with opposed spins and no net moment, has a gap that is 0.13 eV wider. The list leaves out further states, from 0.0 up."]}}